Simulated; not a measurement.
{"formula": "Sc2Ni21B6", "space_group": "Fm-3m", "property": "electric field gradients and quadrupole couplings", "method": {"name": "r²SCAN", "program": "our DFT code", "known_error": "In our tests on 74 crystals, none a known magnet or with a U, 83 quadrupole couplings lay typically 10% from the measured ones, but small ones can be far off, and in four salts with nearly degenerate d orbitals Fe's Mössbauer splittings were mostly 1.6 to 3 times too large."}, "notes": ["The gradients are for atoms at rest. Vzz is the tensor's principal value of largest size. A coupling is the size of eQVzz/h, for the isotope's tabulated quadrupole moment Q (Stone, IAEA, INDC(NDS)-0833, 2021). A site's number counts its element's sites in the structure's order.", "The gradients are those of the magnetic state, whose order, uneven filling of the orbitals or slight distortion can give a site a gradient or an asymmetry that the structure's symmetry forbids. Where it makes a site's atoms differ, the largest is given. An NQR line leaves out the hyperfine field of that order, which would split it."], "caution": "Some of these results are doubtful; see the notes after them.", "values": {"sites": {"Sc": {"Vzz_1e21_V_per_m2": 0.0}, "Ni1": {"Vzz_1e21_V_per_m2": 0.0}, "Ni2": {"Vzz_1e21_V_per_m2": 2.51, "asymmetry": 0.0, "isotope": "61Ni", "quadrupole_coupling_size_MHz": 9.84, "highest_NQR_line_MHz": 4.92}, "Ni3": {"Vzz_1e21_V_per_m2": 1.28, "asymmetry": 0.76, "isotope": "61Ni", "quadrupole_coupling_size_MHz": 5.02, "highest_NQR_line_MHz": 2.74}, "B": {"Vzz_1e21_V_per_m2": 0.22, "asymmetry": 0.0, "Vzz_axis": "along ⟨100⟩", "isotope": "11B", "quadrupole_coupling_size_MHz": 0.219, "highest_NQR_line_MHz": 0.109}}}, "structure": {"cell": {"a": 10.463}, "sites": [["Sc", "8c", 0.25, 0.25, 0.25], ["Ni", "4a", 0, 0, 0], ["Ni", "32f", 0.3854, 0.3854, 0.3854], ["Ni", "48h", 0, 0.1691, 0.1691], ["B", "24e", 0.2708, 0, 0]], "relaxed_in": "r²SCAN", "starting_structure": "a measured one from the Crystallography Open Database"}, "ground_state": {"method": "r²SCAN", "program": "our DFT code", "energy_above_hull_meV_per_atom": 0, "magnetic_order": "ferromagnetic"}, "notes_on_the_results": {"notes": ["Among the atoms of B, Vzz lies along 3 different directions.", "By Löwdin's projections, B's p orbital along the axis of Vzz holds 0.96 electrons, and the two across it 0.99 each on average. These counts move charge from anions to cations, so they compare only between sites with like neighbours, and to about 0.03 electron. In our tests an imbalance of under 0.2 electron followed the gradient poorly.", "The gradient at Ni2 and Ni3 is less sure than the known error says. In our repeats of gradients over 0.3 × 10²¹ V/m² that passed our other checks, our DFT code's and VASP's sizes differed by over a quarter at 17 of 48 sites of Ni and 12 of 44 of Ir, against 4% of all others.", "At Ni2 and Ni3, a coarser mesh of k-points may change the gradient by up to a quarter, or by 0.04 × 10²¹ V/m² where it is small.", "The remaining notes are on the crystal's structure and ground state.", "DFT often gives a metal weak moments that the real one lacks, so this one's may not be real."]}, "run_times": {"this_property": ["Our DFT code, r²SCAN single point with electric field gradients, 2 runs (29 atoms, spin-polarised): 38 s (6×6×6 k-mesh) and 60 s (7×7×7 k-mesh) on 16 vCPUs (AMD EPYC).", "Our DFT code, r²SCAN single point (29 atoms, 8×8×8 k-mesh, spin-polarised): 93 s on 16 vCPUs (AMD EPYC).", "Together these used 51 vCPU-minutes."]}}